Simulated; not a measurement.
{"compound": "Gd(bipy)(S2CNEt2)3", "formula": "C25H38GdN5S6", "g_per_mol": 758.2, "ligands_with_charges_guessed_from_their_bond_lengths": {"bipy": "c1ccnc(c1)-c1ccccn1, bound by 2 N", "S2CNEt2": "CCN(CC)C(=S)[S-], bound by 2 S"}, "crystal": "The start is a measured structure (at 100 K, Rachel S. Selinsky et al., 2010, doi:10.1021/ja104314c; COD 4103481). As it's used here, it's in P2_1/c and is made of molecules, with 4 C25H38GdN5S6 in a primitive cell.", "method": "Plane-wave PAW DFT in VASP 6.6.1, at 520 eV, without spin–orbit coupling. rev-vdW-DF2 relaxed the crystal, with its cell and in its starting symmetry unless a mode at Γ proved clearly unstable, and the free molecule. r²SCAN-D4, r²SCAN+rVV10 and, in all but the dearest crystals, PBE0-D4 are single points on those structures. The compound is taken to stay this crystal and to evaporate whole: melting, other crystal forms, the loss of a ligand and decomposition weren't calculated, so a value doesn't show that it can be sublimed. Each molecule is in a cube that keeps it over 9 Å from its images, with a dipole correction. The crystal's k-mesh is 2×1×1 for its energies, in a primitive cell of 10.5×17.2×17.3 Å, and repeats over at least 10.5 Å for its relaxation. PBE0's exact exchange is cut off at 7 Å in both phases. No larger or smaller molecule was tried in the vapour. Its vibrations weren't calculated, so it has no vapour pressure, and the crystal's stability is untested.", "known_errors": ["In a check against measurements, rev-vdW-DF2 met our marks for enthalpies and temperatures, but missed our mark for changes between like compounds. They're mostly halides, carbonyls, cyclopentadienyls and β-diketonates, with no amide or alkoxide. Some vibrations, single points and gases' shapes were redone after its first scores.", "On 69 measured crystals the enthalpy's mean error was 13% in rev-vdW-DF2, 13% in r²SCAN-D4, 19% in r²SCAN+rVV10 and 11% in PBE0-D4, with biases of +8%, +3%, +17% and +3%. Part of that is the measurements', as two of one compound differ by 13% on average, in the 39 that have several. In rev-vdW-DF2 the change between 92 like pairs was off by 14 kJ/mol (81% of its mean size), with the right sign in 40 of the 53 changes of 10 kJ/mol or more.", "On 29, the kelvins at which a measured pressure is reached were off by 8%, 12%, 8% and 12%, in that order of methods, and the pressures by a mean 1.0, 1.6, 1.0 and 1.7 powers of ten. For the 16 metal-organics, hypothetical packings included, log10 of the calculated pressure over the measured one averaged +1.2, +1.9, +0.1 and +2.4, and 9 M(acac)3's entropies of sublimation were 12 to 20% too high, which r²SCAN+rVV10's high enthalpies offset.", "Hypothetical packings were off by 24% in 25 enthalpies and 15% in 6 temperatures, in rev-vdW-DF2. The worst temperature, ZrBr4's, was off by -44%.", "A second DFT program, our DFT code, repeated 44 early crystals' static energies on the same structures. It differed by a mean 1.5% in r²SCAN+rVV10, but was always lower in rev-vdW-DF2: by 4 to 7% for compounds with carbon, and by up to 18% for halides.", "In small crystals, 680 eV (six tested) or finer grids (five) moved the static energies by 0.6% at most. Another 3 Å on the least vacuum and the mesh's least repeat (eleven) moved them by up to 0.3%, or 2% in SbI3. A larger cell for the vibrations moved six crystals' entropies by up to 1.6%, and their lowest optical modes by up to 7%, but in 39 whose first cell had forces of over 0.04 eV/Å it moved the entropy by up to 6%, and in 17 of those a low mode by 10 to 58%. ", "For a random 30 early molecules of over 35 atoms, a longer search of the gas's shapes, from another seed, gained at most 0.6 kJ/mol (0.3% of the static energy). "], "spin": {"net_unpaired_electrons": "0", "about": "No other spin of the crystal's own molecule was calculated. The 4f shell of Gd is held in the core, and isn't counted."}, "sublimation": [{"change": "Gd(bipy)(S2CNEt2)3, crystal → Gd(bipy)(S2CNEt2)3, gas", "static_energy_kJ_per_mol": {"rev-vdW-DF2": 267.4, "r²SCAN-D4": 245.9, "r²SCAN+rVV10": 274.9, "PBE0-D4": 242.3, "range": "32.6 kJ/mol, 13% of their mean size"}, "enthalpy_at_298_K_kJ_per_mol_guessed_as_2RT_less": {"rev-vdW-DF2": 262.5, "r²SCAN-D4": 241.0, "r²SCAN+rVV10": 270.0, "PBE0-D4": 237.3, "range": "32.7 kJ/mol, 13% of their mean size"}}], "parts_of_the_first_static_energy_kJ_per_mol": {"parting_the_rigid_molecules_in_rev-vdW-DF2": 289.2, "their_relaxing_in_the_gas_in_rev-vdW-DF2": -21.7, "the_D4_term_of_r²SCAN-D4": 140.2, "the_D4_term_of_PBE0-D4": 231.5}, "in_rev-vdW-DF2": {"mean_bonds_Å": {"measured": {"Gd–S": 2.844, "Gd–N": 2.582}, "relaxed_crystal": {"Gd–S": 2.847, "Gd–N": 2.562}, "gas": {"Gd–S": 2.832, "Gd–N": 2.548}}, "crystal": {"density_g_per_cm3": 1.63, "short_contacts_between_molecules_Å": {"S···H": 2.65, "C···H": 2.66, "H···H": 2.14}, "space_group": "P2_1/c", "hall_symbol": "-P 2ybc", "cell_Å_and_degrees": [17.261, 10.511, 17.168, 90.0, 97.206, 90.0], "fractional_sites": "Gd 0.7504 0.9533 0.8620; S 0.8917 0.9667 0.7872; S 0.7521 0.1230 0.7347; S 0.6090 0.8619 0.7801; S 0.7518 0.7020 0.8023; S 0.8151 0.1467 0.9602; S 0.6485 0.1638 0.8925; N 0.8962 0.1874 0.7088; N 0.6081 0.6114 0.7551; N 0.7283 0.3545 0.9695; N 0.6833 0.8638 0.9746; N 0.8404 0.8472 0.9740; C 0.6044 0.7299 0.0808; C 0.9383 0.7496 0.1021; C 0.5636 0.8095 0.0253; C 0.9698 0.8079 0.0403; C 0.6852 0.7215 0.0846; C 0.8575 0.7427 0.0999; C 0.8511 0.1009 0.7397; C 0.6520 0.7139 0.7775; C 0.7299 0.2339 0.9432; C 0.6055 0.8736 0.9732; C 0.9186 0.8550 0.9778; C 0.7236 0.7912 0.0312; C 0.8098 0.7922 0.0349; C 0.9996 0.1131 0.6318; C 0.8647 0.4101 0.7389; C 0.4842 0.6157 0.8138; C 0.6504 0.4463 0.6647; C 0.6116 0.4155 0.0298; C 0.8493 0.4795 0.9620; C 0.9805 0.1709 0.7085; C 0.8641 0.3084 0.6756; C 0.5226 0.6208 0.7387; C 0.6404 0.4825 0.7490; C 0.6567 0.4313 0.9596; C 0.7967 0.4144 0.0148; H 0.5746 0.6758 0.1226; H 0.9761 0.7104 0.1520; H 0.5004 0.8222 0.0223; H 0.0329 0.8166 0.0404; H 0.7175 0.6615 0.1295; H 0.8327 0.7007 0.1495; H 0.5761 0.9357 0.9279; H 0.9407 0.9023 0.9282; H 0.9769 0.0153 0.6247; H 0.9740 0.1693 0.5808; H 0.0633 0.1105 0.6314; H 0.8276 0.3808 0.7835; H 0.8420 0.5010 0.7132; H 0.9245 0.4266 0.7678; H 0.4979 0.5255 0.8454; H 0.4202 0.6219 0.7997; H 0.5045 0.6955 0.8526; H 0.5947 0.4528 0.6257; H 0.6715 0.3475 0.6636; H 0.6932 0.5089 0.6413; H 0.5944 0.3154 0.0354; H 0.5586 0.4747 0.0225; H 0.6471 0.4434 0.0850; H 0.8735 0.4087 0.9244; H 0.8982 0.5273 0.9978; H 0.8167 0.5510 0.9240; H 0.0028 0.1104 0.7586; H 0.0077 0.2656 0.7173; H 0.8045 0.2920 0.6467; H 0.8999 0.3376 0.6299; H 0.5028 0.5408 0.6997; H 0.5070 0.7096 0.7067; H 0.5999 0.4156 0.7726; H 0.6966 0.4778 0.7869; H 0.6212 0.4009 0.9052; H 0.6741 0.5313 0.9522; H 0.8291 0.3406 0.0506; H 0.7746 0.4827 0.0554"}, "gas": {"Gd(bipy)(S2CNEt2)3": {"search": "The learned potential OrbMol-v2 relaxed 72 shaken starts, with any groups turned, and no other isomer tried. DFT relaxed the shape that it has in the crystal's start, and the potential's lowest. The first ended lower, by 1.3 kJ/mol.", "ligand_atoms_at_bonding_distance": "Gd has 2 N and 6 S", "dipole_D": 5.16, "structure_Å": "Gd 0.036 -0.033 -0.017; S 2.557 -0.288 1.254; S 1.489 2.361 0.462; S 0.495 0.110 -2.776; S 0.945 -2.428 -1.284; S -1.712 0.940 1.946; S -1.676 2.120 -0.783; N 3.748 2.032 1.856; N 1.065 -2.225 -3.945; N -2.285 3.500 1.423; N -2.033 -1.359 -0.688; N -0.607 -1.942 1.544; C -3.995 -3.059 -1.705; C -1.445 -3.869 3.383; C -3.650 -1.894 -2.385; C -0.339 -3.068 3.654; C -3.361 -3.349 -0.502; C -2.123 -3.691 2.182; C 2.694 1.435 1.253; C 0.856 -1.578 -2.773; C -1.939 2.300 0.904; C -2.665 -1.074 -1.838; C 0.040 -2.119 2.709; C -2.383 -2.475 -0.008; C -1.682 -2.721 1.271; C 5.948 0.903 1.618; C 3.231 4.152 3.043; C -0.399 -1.552 -5.835; C 2.865 -3.937 -3.930; C -3.858 4.864 0.069; C -1.148 4.075 3.551; C 4.793 1.269 2.547; C 3.913 3.489 1.848; C 1.007 -1.533 -5.237; C 1.365 -3.659 -3.996; C -2.431 4.695 0.585; C -2.461 3.699 2.866; H -4.751 -3.738 -2.105; H -1.785 -4.618 4.101; H -4.127 -1.617 -3.326; H 0.225 -3.164 4.583; H -3.614 -4.262 0.037; H -3.006 -4.291 1.966; H -2.352 -0.154 -2.333; H 0.900 -1.463 2.875; H 5.586 0.261 0.802; H 6.411 1.801 1.179; H 6.725 0.355 2.173; H 2.148 3.962 3.009; H 3.394 5.240 3.021; H 3.627 3.766 3.995; H -0.763 -2.582 -5.970; H -0.404 -1.055 -6.817; H -1.094 -1.017 -5.171; H 3.400 -3.445 -4.758; H 3.055 -5.019 -3.995; H 3.275 -3.567 -2.980; H -4.134 4.009 -0.565; H -3.939 5.782 -0.533; H -4.579 4.933 0.899; H -0.413 3.268 3.416; H -1.310 4.231 4.629; H -0.728 5.002 3.128; H 4.334 0.360 2.961; H 5.147 1.886 3.389; H 3.494 3.874 0.907; H 4.996 3.696 1.850; H 1.724 -2.033 -5.908; H 1.346 -0.499 -5.089; H 0.934 -4.050 -4.933; H 0.849 -4.145 -3.155; H -1.726 4.609 -0.254; H -2.130 5.560 1.198; H -2.862 2.770 3.295; H -3.217 4.490 2.998"}}}, "run_times": ["r²SCAN single point on a molecule, to choose its spin, in VASP (75 atoms): 102 s on 32 vCPUs (Intel Xeon).", "rev-vdW-DF2 relaxation of a crystal and its cell in VASP (300 atoms): 2,915 s on 32 vCPUs (AMD EPYC).", "single points on a crystal, up to r²SCAN+rVV10, in VASP (300 atoms): 1,198 s on 32 vCPUs (AMD EPYC).", "single points on a crystal, up to PBE0, in VASP (300 atoms): 4,326 s on 32 vCPUs (AMD EPYC).", "rev-vdW-DF2 single point on a molecule in its crystal's shape, in VASP (75 atoms): 166 s on 32 vCPUs (Intel Xeon).", "a search of a molecule's shapes, with the learned potential OrbMol-v2 (75 atoms): 480 s on 8 vCPUs (Intel Xeon).", "rev-vdW-DF2 relaxation of a molecule in VASP, 2 runs (75 atoms): 1,650 to 4,463 s each on 32 vCPUs (AMD EPYC, Intel Xeon).", "single points on a molecule, up to r²SCAN+rVV10, in VASP (75 atoms): 818 s on 32 vCPUs (Intel Xeon).", "single points on a molecule, up to PBE0, in VASP (75 atoms): 1,240 s on 32 vCPUs (AMD EPYC)."]}